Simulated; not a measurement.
{"formula": "RbH2Cl", "space_group": "Pmmn", "property": "relaxed structure and formation energy", "method": {"name": "r²SCAN+rVV10", "program": "dft"}, "notes": ["A learned potential took the relaxation's first steps, and DFT finished it. No distortion of lower symmetry was looked for, except any that an order of spins or orbitals brings, so the crystal may be unstable against one.", "The hull is built from a list of measured and predicted phases of these elements, in the same method. Most of those were relaxed by a learned potential and then loosely by DFT, which in a few left the potential's cell as it was.", "The formation energy leaves out zero-point energy, which matters with so much hydrogen.", "The formation energy is relative to bcc Rb, H₂ molecules and Cl₂ molecules.", "Our list of phases has no other structure of this formula, so none was compared.", "The gap in r²SCAN+rVV10 is typically 20 to 30% too narrow, by our tests."], "values": {"formation_energy_eV_per_atom": -1.112, "energy_above_hull_meV_per_atom": 31, "cohesive_energy_eV_per_atom": 2.82, "band_gap_eV": 6.0, "gap_is_direct": false, "least_direct_gap_eV": 6.14, "density_g_per_cm3": 2.37, "volume_Å3_per_atom": 21.52, "magnetic_order": "none", "dimensions_of_bonding": 3, "is_polar": false, "nearest_neighbours_Å": {"H–H": 0.75, "H–Cl": 2.97, "Rb–H": 3.18}, "neighbours": {"Rb": "6 H (4 at 3.18 and 2 at 3.30 Å) and 5 Cl (1 at 3.23 and 4 at 3.25 Å)", "H": "1 H at 0.75 Å and 3 Rb (2 at 3.18 and 1 at 3.30 Å)", "Cl": "2 H at 2.97 Å and 5 Rb (1 at 3.23 and 4 at 3.25 Å)"}, "lowest_mixture_of_other_formulas": [{"formula": "H2", "space_group": "I4/mmm", "share_of_atoms": 0.5, "formation_energy_eV_per_atom": -0.004, "structure_is_from": "the Materials Project"}, {"formula": "RbCl", "space_group": "Pm-3m", "share_of_atoms": 0.5, "formation_energy_eV_per_atom": -2.282, "structure_is_from": "the Materials Project"}], "energy_above_that_mixture_meV_per_atom": 31}, "structure": {"origin_choice": 2, "cell": {"a": 4.568, "b": 4.628, "c": 8.141}, "sites": [["Rb", "2a", 0.25, 0.25, 0.202], ["H", "4e", 0.25, 0.6694, 0.5295], ["Cl", "2a", 0.25, 0.25, 0.8051]], "relaxed_in": "r²SCAN+rVV10", "before_relaxation": {"source": "a calculated one from the Open Quantum Materials Database", "space_group": "Pmmn", "origin_choice": 2, "cell": {"a": 4.557, "b": 4.592, "c": 8.77}, "sites": [["Rb", "2a", 0.25, 0.25, 0.1861], ["H", "4e", 0.25, 0.6679, 0.5377], ["Cl", "2a", 0.25, 0.25, 0.8158]]}}, "notes_on_the_results": {"notes": ["The crystal's strongest bonds, judged by their lengths, formed layers before its relaxation, and now form a three-dimensional network. A bond that joins them, Rb–H, has shortened from 3.63 to 3.30 Å.", "The RbCl in the mixture lies 5 meV per atom below its usual form, which is in space group Fm-3m (COD 9009736).", "No moments survive from a start with parallel spins.", "The band gap is indirect, from the zone-boundary point k = (0, 0, 0.5) to the zone-boundary point k = (0.5, 0.5, 0). The least direct gap lies at the zone-boundary point k = (0, 0, 0.5). Here k is in the reciprocal axes of the conventional cell."], "on_the_method": {"known_error": "On compounds with a large volume per atom in our tests, it missed measured formation enthalpies by 0.06 eV per atom and volumes by 1.7% on average. Its competing phases and elements may have used any of our builds. Put on one zero, their energies agreed within 0.13 meV per atom in nine of ten, but about one magnetic run in fifty ended in another state."}}, "run_times": {"relaxation_and_ground_state": ["The learned potential PET-MAD, first guess at the structure, which DFT may not use (8 atoms): 13 s on 4 vCPUs (Intel Xeon).", "r²SCAN+rVV10 single point (8 atoms, 48 k-points, spin-polarised): 10 s on 4 vCPUs (Intel Xeon).", "r²SCAN+rVV10 relaxation, 2 runs (8 atoms): 7 s (75 k-points, 2 steps) and 14 s (48 k-points, 9 steps) on 4 vCPUs (Intel Xeon).", "r²SCAN+rVV10 relaxation (8 atoms, 216 k-points, 2 steps): 4 s on 16 vCPUs (AMD EPYC).", "r²SCAN+rVV10 single point with band energies, 3 runs (8 atoms, 75 k-points): from 6 s (bands at 10 k-points) to 9 s (bands at 94 k-points) on 4 vCPUs (Intel Xeon), summing to 23 s.", "Together these used 5.5 vCPU-minutes."]}}